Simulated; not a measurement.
{"formula": "BaAuGa2Ge", "space_group": "I-4m2", "property": "Bader charges", "method": {"name": "r²SCAN, with Bader's analysis of the density", "program": "our DFT code", "known_error": "In our tests on over 100 crystals, our DFT code's and VASP's mean charges of an element differed by 0.01 e in the median, and by about 0.3 e at most, in perchlorates, where our DFT code's match a calculation with all the electrons."}, "notes": ["A Bader charge is not an oxidation state: in a salt it's usually smaller, and in an alloy it also counts how the atoms share the space.", "Our own script averages the atoms' charges, and gives any maximum of the density on a bond between two like atoms of a non-metal or metalloid to those atoms.", "Electrons between the atoms, as in an electride, count as an atom's unless the density has a maximum there.", "The values leave out spin–orbit coupling."], "structure": {"cell": {"a": 4.625, "c": 10.671}, "sites": [["Ba", "2a", 0, 0, 0], ["Au", "2c", 0, 0.5, 0.25], ["Ga", "4e", 0, 0, 0.3758], ["Ge", "2d", 0, 0.5, 0.75]], "relaxed_in": "r²SCAN", "starting_structure": "a calculated one from the Alexandria database"}, "values": {"mean_charges_e": {"Ba": 1.27, "Au": -0.95, "Ga": 0.05, "Ge": -0.42}, "mean_basin_volumes_Å3": {"Ba": 25.8, "Au": 26.6, "Ga": 19.3, "Ge": 23.1}}, "ground_state": {"method": "r²SCAN", "program": "our DFT code", "energy_above_hull_meV_per_atom": 75, "magnetic_order": "none"}, "notes_on_the_results": {"notes": ["The remaining notes are on the crystal's structure and ground state.", "The crystal lies 75 meV per atom above another structure of this formula, one built by analogy with a form of BaAuIn₂Ge, in space group I4mm."]}, "run_times": {"this_property": ["Our DFT code, r²SCAN single point with Bader charges (5 atoms, 864 k-points): 28 s on 4 vCPUs (Intel Xeon)."]}}